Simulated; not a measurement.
{"material": "amorphous Ge₇₈Pb₂₂ oxide", "nominal_atomic_percent": {"Ge": 28.06, "O": 64.03, "Pb": 7.91}, "how_its_cells_were_made": "The learned potential PET-MAD-S 1.6 cooled 6 melts of about 100 atoms (starting temperature 3300 to 3700 K) at 73 to 82 K/ps, with its pressure corrected to DFT's, to 45% of their starting temperature, and then to 300 K in a few ps. VASP, in r²SCAN+rVV10 without spin, then relaxed each glass's atoms and volume at 0 K. Springs kept the hot anions from pairing. So fast a quench leaves more disorder than a real glass has, and the composition may really crystallise or unmix.", "cells": 6, "density": {"method": "The volume that VASP's r²SCAN+rVV10 gave after the learned potential's quench.", "known_error": "It was 4% from the measured density (root mean square) in 45 oxide glasses and dense films.", "g_per_cm3": 5.01}, "thermal_conductivity": {"method": "Calculated by the harmonic theory of Allen and Feldman, in r²SCAN+rVV10 without spin, by our plane-wave PAW DFT code. That relaxed each cell's atoms again at its volume, to 0.003 eV/Å, and found its force constants by perturbation theory, at 500 eV and Γ. They were interpolated to 4×4×4 wavevectors, with the long-ranged forces of the Born charges. A mode's diffusivity sums its couplings to the others by the heat flux, and we gave that sum's delta function a Gaussian's standard deviation of 0.99 to 1 meV, which is four spacings of the lower half of the modes. The modes have Bose–Einstein statistics, and the structure is frozen at every temperature. Anharmonicity, the long free paths of sound waves, any electrons' heat and a film's interfaces are left out.", "known_error": "It usually reads low, and it failed its check on films. For about 55 bulk oxide glasses at room temperature, it gave a median 0.8 of the measured value, and 0.65 to 1.1 for eight in ten. About a quarter of those were measured as diffusivities, which we multiplied by our own heat capacities. For 19 oxide and nitride films the median was 0.8 too, but that range was 0.5 to 1.6, and it predicted the changes between one laboratory's films no better than assuming none. In–Zn and In–Ga–Zn oxides read 0.45 to 0.75, and no oxide of Hf or Zr could be checked. Other temperatures are nearly unchecked, and the cold values can be much lower still, as Si₃N₄'s was at 100 K.", "numerical_tests": "In tests on three to fourteen oxide cells each, other k-points, a higher cutoff or HSE06 moved the value at 300 K by under 2%. Twice the atoms moved Al₂O₃'s by 2%, and SiO₂'s by −1 ± 8%. VASP's force constants, with our own sum, agreed within 3% in two cells.", "at_300_k_w_per_m_k": 0.447, "its_standard_error_over_the_cells": 0.007, "by_cell_at_300_k_w_per_m_k": {"1": 0.452, "2": 0.428, "3": 0.455, "4": 0.451, "5": 0.426, "6": 0.47}, "thermal_diffusivity_at_300_k_mm2_per_s": 0.231, "by_temperature_w_per_m_k": {"100 K": 0.274, "150 K": 0.346, "200 K": 0.392, "250 K": 0.424, "300 K": 0.447, "400 K": 0.477, "500 K": 0.495, "600 K": 0.506}}, "minimum_thermal_conductivity": {"method": "Cahill and Pohl's formula, for comparison, with the speeds of sound from Voigt's averages of VASP's r²SCAN+rVV10 elastic constants. For those a learned potential proposed how the ions follow a strain.", "known_error": "For about 75 oxides and nitrides, the value at 300 K was a median 1.0 times the measured one, and 0.7 to 1.6 for eight in ten. Such cells' Young's moduli average about a fifth under the measured ones, so the speeds are probably a tenth low.", "longitudinal_and_transverse_speeds_km_per_s": [3.19, 1.76], "at_300_k_w_per_m_k": 0.57, "at_high_temperature_w_per_m_k": 0.6}, "thermodynamics": {"method": "Our harmonic sums over the same r²SCAN+rVV10 modes of our DFT code, at constant volume.", "known_error": "They weren't checked against measurements. They leave out anharmonicity, expansion, the glass transition and the configurational entropy.", "heat_capacity_j_per_g_k": {"100 K": 0.184, "150 K": 0.255, "200 K": 0.31, "250 K": 0.352, "300 K": 0.386, "400 K": 0.433, "500 K": 0.461, "600 K": 0.479}, "vibrational_entropy_at_300_k_j_per_k_and_mole_of_atoms": 22.0, "zero_point_energy_mev_per_atom": 72.4}, "vibrations": {"method": "Our sums over the same harmonic r²SCAN+rVV10 modes and Allen–Feldman diffusivities of our DFT code, with the cells pooled. A participation ratio is 1 where all atoms share a mode's energy equally.", "known_error": "They weren't checked against measurements. In four cells of various glasses, VASP's wavenumbers agreed within about 5 cm⁻¹ (root mean square). So small a cell describes the lowest band poorly, and overstates a localised mode's participation ratio.", "columns": ["per cent of the modes", "their mean diffusivity in mm²/s", "per cent of the conductivity at 300 K", "their mean participation ratio at Γ", "per cent of the infrared intensity at Γ, by the Born charges of every cell"], "by_wavenumber_per_cm": {"0 to 100": [15.0, 0.366, 32.4, 0.22, 1.2], "100 to 200": [17.0, 0.27, 26.0, 0.41, 3.2], "200 to 300": [16.9, 0.24, 21.3, 0.39, 10.2], "300 to 400": [11.5, 0.185, 10.2, 0.32, 10.2], "400 to 500": [5.5, 0.084, 1.9, 0.13, 5.5], "500 to 600": [9.9, 0.091, 3.1, 0.15, 11.7], "600 to 700": [3.7, 0.064, 0.7, 0.08, 7.7], "700 to 800": [7.6, 0.101, 1.6, 0.11, 25.7], "800 to 900": [9.0, 0.153, 2.4, 0.16, 19.4], "900 to 1000": [3.8, 0.068, 0.4, 0.07, 5.0], "1000 to 1100": [0.1, 0.058, 0.0, 0.02, 0.1]}}, "dielectric_response": {"method": "Perturbation theory in r²SCAN+rVV10 by our DFT code, on a shifted 2×2×2 mesh, with the ions' part from the harmonic modes at Γ. One soft mode can dominate that part in a cell, so these are medians over every cell.", "known_error": "These weren't themselves checked against measurements. In 356 oxide cells both constants were a median 2% above those of a method in VASP, whose static constant erred by about 25% against measured oxides. That one was 1.6 to 1.8 times too high for five of nine films with much La or Zr, and only 0.4 to 0.6 of the four highest measured constants, those of Nb₂O₅, SrTa₂O₆, LaLuO₃ and a bismuth borate.", "electronic_dielectric_constant": 3.17, "static_dielectric_constant": 9.4, "mean_born_charges_e": {"Ge": 3.37, "O": -1.82, "Pb": 2.8}}, "run_times": ["r²SCAN+rVV10 relaxation, perturbation theory with a field and Allen–Feldman sums in our DFT code, 6 runs (100 atoms): 690 to 967 s each on 16 vCPUs (AMD EPYC, Intel Xeon)."]}